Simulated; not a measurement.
{"formula": "AcNiGa2", "space_group": "Cmmm", "property": "relaxed structure and formation energy", "method": {"name": "r²SCAN", "program": "dft", "known_error": "On alloys and other crystals with few anions or none in our tests, it missed measured formation enthalpies by 0.05 eV per atom and volumes by 1.5% on average."}, "notes": ["A learned potential took the relaxation's first steps, and DFT finished it. No distortion of lower symmetry was looked for, except any that an order of spins or orbitals brings, so the crystal may be unstable against one.", "The values with spin–orbit coupling rest on a further run, with no atom moved. All the others leave it out.", "The hull is built from a list of measured and predicted phases of these elements, in the same method. Most of those were relaxed by a learned potential and then loosely by DFT, which in a few left the potential's cell as it was.", "In our tests the cohesive energies of 22 transition metals missed by 0.4 eV per atom on average, and a compound carries its elements' errors in proportion.", "The states at the Fermi level are averaged over about 0.1 eV.", "A label such as Ga1 counts that element's sites, in the structure's order.", "The formation energy is relative to fcc Ac, ferromagnetic fcc Ni and α-Ga.", "Actinium has no stable isotope, so this crystal is radioactive."], "caution": "Some of these results are doubtful; see the notes after them.", "values": {"formation_energy_eV_per_atom": -0.595, "energy_above_hull_meV_per_atom": 14, "cohesive_energy_eV_per_atom": 4.06, "band_gap_eV": 0.0, "states_at_fermi_level_per_eV_per_atom": 0.68, "unenhanced_sommerfeld_coefficient_mJ_per_K2_per_mol_of_atoms": 1.61, "density_g_per_cm3": 8.36, "volume_Å3_per_atom": 21.12, "magnetic_order": "none", "formation_energy_with_spin_orbit_eV_per_atom": -0.601, "band_gap_with_spin_orbit_eV": 0.0, "states_at_fermi_level_with_spin_orbit_per_eV_per_atom": 0.65, "dimensions_of_bonding": 3, "is_polar": false, "nearest_neighbours_Å": {"Ni–Ni": 2.47, "Ni–Ga": 2.49, "Ac–Ga": 3.3}, "neighbours": {"Ac": "10 Ga at 3.30 to 3.46 Å and 4 Ni at 3.34 Å", "Ni": "1 Ni at 2.47 Å, 5 Ga (2 at 2.49, 1 at 2.50 and 2 at 2.52 Å) and 4 Ac at 3.34 Å", "Ga1": "4 Ni at 2.52 Å, 4 Ga at 3.07 Å and 4 Ac at 3.32 Å", "Ga2": "4 Ni at 2.49 Å, 4 Ga at 3.07 Å and 4 Ac at 3.35 Å", "Ga3": "1 Ni at 2.50 Å, 2 Ga at 2.60 Å and 6 Ac (4 at 3.30 and 2 at 3.46 Å)"}, "lowest_mixture_of_other_formulas": [{"formula": "AcGa2", "space_group": "P6/mmm", "share_of_atoms": 0.375, "formation_energy_eV_per_atom": -0.759, "structure_is_by_analogy": true}, {"formula": "AcNi2Ga3", "space_group": "Cmcm", "share_of_atoms": 0.375, "formation_energy_eV_per_atom": -0.556, "structure_is_from": "Alexandria"}, {"formula": "AcNi2Ga", "space_group": "R-3m", "share_of_atoms": 0.25, "formation_energy_eV_per_atom": -0.464, "structure_is_from": "OQMD"}], "energy_above_that_mixture_meV_per_atom": 14}, "structure": {"cell": {"a": 4.312, "b": 17.885, "c": 4.382}, "sites": [["Ac", "4i", 0, 0.3585, 0], ["Ni", "4j", 0, 0.0691, 0.5], ["Ga", "2a", 0, 0, 0], ["Ga", "2c", 0.5, 0, 0.5], ["Ga", "4j", 0, 0.2091, 0.5]], "relaxed_in": "r²SCAN", "before_relaxation": {"source": "a calculated one from the Alexandria database", "space_group": "Cmmm", "cell": {"a": 4.347, "b": 17.954, "c": 4.392}, "sites": [["Ac", "4i", 0, 0.3588, 0], ["Ni", "4j", 0, 0.0701, 0.5], ["Ga", "2a", 0, 0, 0], ["Ga", "2c", 0.5, 0, 0.5], ["Ga", "4j", 0, 0.2087, 0.5]]}}, "notes_on_the_results": {"notes": ["Learned potentials relaxed some other structures of this formula and put them higher, and DFT didn't calculate them, so one may still be lower. The nearest is in space group Cmcm, and is estimated to lie about 20 meV per atom higher.", "The relaxed crystal is itself among the listed phases, one built by analogy with a form of LaNiGa₂.", "No lower state came from starting with parallel or opposed spins."]}, "run_times": {"relaxation_and_ground_state": ["The learned potential PET-OMat, first guess at the structure, which DFT may not use (8 atoms): 8 s on 4 vCPUs (AMD EPYC).", "r²SCAN single point, 10 runs (8 atoms): from 23 s (216 k-points, light settings) to 3.1 min (216 k-points, spin-polarised, light settings) on 4 vCPUs (Intel Xeon), summing to 13 min.", "r²SCAN single point, 4 runs (16 atoms, spin-polarised, light settings): from 40 s (100 k-points) to 57 s (144 k-points) on 16 vCPUs (Intel Xeon), summing to 3.2 min.", "r²SCAN relaxation (8 atoms, 280 k-points, 6 steps): 19 s on 16 vCPUs (AMD EPYC).", "r²SCAN single point with band energies (8 atoms, 270 k-points, bands at 238 k-points): 25 s on 16 vCPUs (Intel Xeon).", "r²SCAN single point with density of states (8 atoms, 100 k-points, 800-point k-mesh for the density of states): 35 s on 4 vCPUs (Intel Xeon).", "r²SCAN+SOC single point with density of states (8 atoms, 100 k-points, 800-point k-mesh for the density of states): 2.7 min on 16 vCPUs (Intel Xeon).", "Together these used 2.7 vCPU-hours."]}}